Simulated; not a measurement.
{"formula": "AgCuTiSe3", "space_group": "P2_1/m", "property": "band gap", "method": {"name": "HSE06, without phonons or spin–orbit coupling, but for the values that name the coupling", "program": "dft", "known_error": "In our tests on nine compounds of Cu with an early transition metal, HSE06 was usually too wide, by 0.3 eV on average, and in two such oxides of Ag it was within 0.25."}, "notes": ["HSE06's band edges were sought on its k-mesh, at points where the ground state's bands lie at or near their edges, and where its own levels pointed to a narrower gap. So a place that symmetry doesn't fix is usually taken from those bands, and is only rough.", "The change that spin–orbit coupling makes to the gap is from HSE06 made self-consistent with it.", "Coordinates of k are in the reciprocal axes of the conventional cell."], "structure": {"cell": {"a": 8.539, "b": 3.679, "c": 8.394, "beta": 106.17}, "sites": [["Ag", "2e", 0.1318, 0.25, 0.103], ["Cu", "2e", 0.8938, 0.25, 0.4258], ["Ti", "2e", 0.3316, 0.25, 0.8034], ["Se", "2e", 0.0215, 0.25, 0.7283], ["Se", "2e", 0.6104, 0.25, 0.3755], ["Se", "2e", 0.6528, 0.25, 0.9609]], "relaxed_in": "r²SCAN", "starting_structure": "a calculated one from the Alexandria database"}, "values": {"band_gap_eV": 0.73, "gap_type": "indirect", "valence_top_at": "zone-boundary point k = (0.5, 0, −0.5)", "conduction_bottom_at": "near k = (0.23, 0, 0.29)", "least_direct_gap_eV": 0.76, "least_direct_gap_at": "zone-boundary point k = (0.5, 0, −0.5)", "band_gap_with_spin_orbit_eV": 0.72, "least_direct_gap_with_spin_orbit_eV": 0.75}, "ground_state": {"method": "r²SCAN", "program": "dft", "energy_above_hull_meV_per_atom": 46, "band_gap_eV": 0.25, "magnetic_order": "none"}, "notes_on_the_results": {"notes": ["At their nearest, the two edges' k-points lie 0.30 Å⁻¹ apart."]}, "run_times": {"this_property": ["HSE06 single point with band energies, 4 runs (12 atoms): from 19 s (18 k-points, bands at 10 k-points) to 44 s (70 k-points, bands at 9 k-points) on 16 vCPUs (AMD EPYC), summing to 2.0 min.", "HSE06 single point, 2 runs (12 atoms): 15 s (18 k-points) and 37 s (70 k-points) on 16 vCPUs (AMD EPYC).", "r²SCAN+SOC single point with band energies (12 atoms, 48 k-points, with a search for the band edges over many further k-points): 18 s on 16 vCPUs (AMD EPYC).", "HSE06+SOC single point with band energies, 2 runs (12 atoms, 18 k-points): 85 s (bands at 3 k-points) and 1.8 min (bands at 5 k-points) on 32 vCPUs (AMD EPYC).", "Together these used 2.6 vCPU-hours."]}}